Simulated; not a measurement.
{"formula": "V4Co5Sb5", "space_group": "I-4", "property": "spin–orbit splittings at the band edges", "method": {"name": "r²SCAN with spin–orbit coupling", "program": "dft", "known_error": "In our tests on 11 semiconductors with no atom heavier than tellurium, r²SCAN's split-off energies were typically 5% under the measured ones (in Carrier and Wei, arXiv:cond-mat/0403409), while its gaps are usually too narrow, and its spin splittings have had only one test against measurement (Sakano et al., arXiv:1205.3005)."}, "notes": ["The bands, and so the gap, were made self-consistent with spin–orbit coupling, with no atom moved.", "Coordinates of k are in the reciprocal axes of the conventional cell."], "caution": "The crystal's structure or ground state is in some doubt; see the notes after the results.", "values": {"r²SCAN_gap_without_the_coupling_eV": 0.87, "r²SCAN_gap_with_the_coupling_eV": 0.87, "valence_top_at": "zone-boundary point k = (0.5, 0, 0.5)", "conduction_bottom_at": "zone-boundary point k = (0.5, 0.5, 0)", "valence_spin_splitting_meV": 0, "valence_spin_splitting_coefficient_α_eV_Å": 0.07, "conduction_spin_splitting_meV": 0, "conduction_spin_splitting_coefficient_α_eV_Å": "under 0.05"}, "structure": {"cell": {"a": 9.026, "c": 5.747}, "sites": [["V", "8g", 0.0972, 0.2005, 0.2585], ["Co", "2a", 0, 0, 0], ["Co", "8g", 0.1072, 0.7149, 0.473], ["Sb", "2c", 0, 0.5, 0.25], ["Sb", "8g", 0.0885, 0.2169, 0.7608]], "relaxed_in": "r²SCAN", "starting_structure": "a calculated one from the Open Quantum Materials Database"}, "ground_state": {"method": "r²SCAN", "program": "dft", "energy_above_hull_meV_per_atom": 0, "magnetic_order": "none"}, "notes_on_the_results": {"notes": ["Without the coupling, neither edge is a threefold level that lies clear of the other bands, so no split-off energy is given.", "Spins at the valence edge: the band's two branches lie within 1 meV of each other. Near the zone-boundary point k = (0.5, 0, 0.5) they part by 2αk, with a linear coefficient α of 0.07 eV Å roughly along [0 1 3], 0.05 along [2 −1 1], and under 0.05 at right angles to both. The spins mix Rashba's pattern with Dresselhaus's. Their component along any one axis makes up at most 58% of their squared length, with each direction of k weighted by its splitting squared. The points that are equivalent to it, or nearly, have other axes, and over them all the share is 38%. Rashba's pattern makes up 66% of the spins' squared length, with the same weights.", "Spins at the conduction edge: the band's two branches lie within 1 meV of each other. Near the zone-boundary point k = (0.5, 0.5, 0) they have no splitting that is linear in k, or one with a coefficient under 0.05 eV Å. The fit gives about 0.035, which is too small to be resolved here.", "The remaining notes are on the crystal's structure and ground state.", "Without spin–orbit coupling, a narrow gap in r²SCAN of a compound of Sb, Te, Hg or Tl can be too wide as well as too narrow."]}, "run_times": {"this_property": ["r²SCAN+SOC single point with band energies (14 atoms, 81 k-points, with a search for the band edges over many further k-points): 55 s on 16 vCPUs (AMD EPYC)."]}}